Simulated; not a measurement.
{"material": "amorphous Al₂Mg₂O₅ on monolayer MoTe₂", "family": "amorphous insulators on monolayer channels", "design": {"channel": "MoTe2", "host": "Al", "guest": "Mg", "share": 0.5, "nitrogen": 0}, "what": "one cell of amorphous Al₂Mg₂O₅", "formula": "Al28Mg28O70", "method": "Quenched from the melt with the learned potential PET-MAD, which also gave the vibrations, and relaxed with its cell in r²SCAN (our DFT code). The gap with vibrations is from one snapshot, so its difference from the gap at rest is noisy. A gap is at Γ. It passes over one filled level for every 20 anions, and up to as many empty ones that are spread over fewer than ten atoms. The optical permittivity is from r²SCAN in VASP.", "check_against_measurements": {"summary": "This method failed its check, against 20 barriers for holes by photoemission on MoS₂ and WS₂ of one or more layers. A change of insulator was 1.31 eV off (root mean square), where 0.5 was allowed and predicting no change gives 1.28. The values were 1.0 eV off, and the worst, one each of TiO₂ and ZnO, 2.5 eV. Three changes of channel on silica were 0.95 eV off, against 0.57. Six conduction edges by internal photoemission were from 0.4 eV too low to 1.4 eV too high. These figures are from before hydrogen was tethered to the anions in the melt. The channel's gap, which the barrier for electrons subtracts, is unchecked, as are the density, the permittivity and the bonds.", "properties": {}}, "caveats": ["By our own rule, a cell is partly crystallised if its cations' strongest Bragg peak is over half a perfect crystal's. Glassy ones have 0.15 to 0.4 of it, and some lie between.", "The hybrid's gaps of these glasses can miss those of real films by about 2 eV either way. Silica's is 9.9 eV against a measured 8.9 (Afanas'ev and Stesmans, 2000)."], "quench_ps": 14.4, "partly_crystallised": false, "density_g_cm3": 2.829, "optical_permittivity_zz": 2.67, "gap_ev": {"r2scan": 4.083, "hse06": 5.125, "dielectric_dependent_pbe0": 7.093, "dielectric_dependent_pbe0_with_vibrations": 6.702}, "cations": {"Al": {"anions_around": 4.25, "median_bond_angstrom": 1.781}, "Mg": {"anions_around": 4.643, "median_bond_angstrom": 2.037}}, "largest_force_left_ev_angstrom": 0.04, "structure_from_learned_potential": {"lattice_angstrom": [[11.455, 0.0, 0.0], [0.0, 11.455, 0.0], [0.0, 0.0, 11.455]], "sites_fractional": [["Al", 0.8683, 0.1622, 0.6721], ["Mg", 0.1763, 0.0342, 0.7432], ["Mg", 0.6568, 0.1487, 0.4513], ["O", 0.1651, 0.6485, 0.7607], ["O", 0.4704, 0.3789, 0.2398], ["O", 0.4592, 0.8777, 0.5366], ["Al", 0.3063, 0.9116, 0.5722], ["O", 0.8515, 0.6892, 0.4006], ["O", 0.0807, 0.7998, 0.3588], ["O", 0.0601, 0.84, 0.8047], ["Mg", 0.5937, 0.8015, 0.9568], ["Mg", 0.5893, 0.2364, 0.6622], ["O", 0.202, 0.1632, 0.6002], ["O", 0.3377, 0.9511, 0.7326], ["Al", 0.6374, 0.5292, 0.8799], ["Mg", 0.3394, 0.1399, 0.4675], ["Al", 0.9242, 0.231, 0.3904], ["O", 0.0404, 0.6978, 0.5729], ["Mg", 0.425, 0.7063, 0.5072], ["O", 0.3971, 0.6268, 0.1287], ["Mg", 0.8504, 0.6315, 0.8052], ["Mg", 0.4122, 0.0561, 0.8737], ["O", 0.6961, 0.297, 0.1929], ["Al", 0.8982, 0.7513, 0.5386], ["O", 0.8765, 0.4802, 0.1246], ["O", 0.9425, 0.8966, 0.006], ["O", 0.1406, 0.2437, 0.0706], ["O", 0.7774, 0.465, 0.8746], ["Mg", 0.0778, 0.8398, 0.0903], ["O", 0.3556, 0.8376, 0.1763], ["O", 0.0348, 0.0703, 0.3794], ["Al", 0.9798, 0.5769, 0.0647], ["O", 0.9525, 0.0288, 0.7019], ["Mg", 0.0216, 0.0139, 0.5421], ["O", 0.6745, 0.5542, 0.549], ["Mg", 0.8002, 0.9425, 0.6589], ["O", 0.5285, 0.1875, 0.8166], ["O", 0.0919, 0.4714, 0.0503], ["O", 0.1486, 0.9263, 0.6086], ["O", 0.0855, 0.3033, 0.4061], ["O", 0.4402, 0.5312, 0.5257], ["Al", 0.9784, 0.6926, 0.3064], ["Mg", 0.8585, 0.4748, 0.2947], ["O", 0.3087, 0.7078, 0.3652], ["Mg", 0.5152, 0.9114, 0.3644], ["Mg", 0.385, 0.7752, 0.7579], ["Al", 0.2392, 0.2723, 0.7114], ["Al", 0.5614, 0.9811, 0.584], ["O", 0.8568, 0.3707, 0.4284], ["Al", 0.8288, 0.9122, 0.1057], ["Al", 0.2134, 0.3861, 0.0763], ["Mg", 0.3582, 0.0311, 0.168], ["O", 0.619, 0.3154, 0.4409], ["O", 0.3004, 0.9748, 0.4267], ["Mg", 0.2423, 0.8625, 0.3109], ["Mg", 0.6516, 0.055, 0.8363], ["O", 0.8506, 0.2515, 0.0386], ["O", 0.3412, 0.3886, 0.9956], ["Al", 0.1367, 0.4424, 0.3617], ["O", 0.1998, 0.5021, 0.4942], ["O", 0.6774, 0.6788, 0.8618], ["Al", 0.4144, 0.7084, 0.2559], ["Al", 0.8058, 0.1903, 0.1851], ["O", 0.429, 0.7657, 0.9228], ["O", 0.8912, 0.9016, 0.2481], ["O", 0.7978, 0.14, 0.3505], ["Al", 0.0273, 0.9392, 0.3055], ["Al", 0.1008, 0.7081, 0.8837], ["O", 0.8924, 0.9041, 0.5059], ["Al", 0.9618, 0.955, 0.8589], ["Al", 0.3394, 0.7472, 0.0431], ["O", 0.3581, 0.3597, 0.6827], ["O", 0.5019, 0.1221, 0.5526], ["O", 0.8979, 0.2615, 0.7823], ["Mg", 0.9038, 0.1616, 0.9156], ["Mg", 0.1246, 0.1592, 0.2491], ["O", 0.9159, 0.5133, 0.6964], ["Mg", 0.4538, 0.471, 0.0958], ["O", 0.954, 0.1928, 0.5474], ["Al", 0.6131, 0.3718, 0.2955], ["Al", 0.1882, 0.1384, 0.9672], ["O", 0.3047, 0.0526, 0.0101], ["Mg", 0.0778, 0.5285, 0.6592], ["Mg", 0.744, 0.3918, 0.0475], ["O", 0.6285, 0.9256, 0.7128], ["O", 0.6896, 0.846, 0.0931], ["Al", 0.7276, 0.4103, 0.5051], ["O", 0.031, 0.5484, 0.3321], ["Al", 0.8345, 0.3973, 0.749], ["Al", 0.5452, 0.5457, 0.6357], ["O", 0.69, 0.5024, 0.3138], ["Al", 0.3456, 0.3108, 0.2914], ["O", 0.7568, 0.0528, 0.1264], ["Al", 0.0903, 0.263, 0.5529], ["O", 0.5471, 0.4702, 0.7695], ["O", 0.5915, 0.4649, 0.0074], ["O", 0.7292, 0.1131, 0.6308], ["O", 0.5213, 0.0087, 0.2218], ["Al", 0.6153, 0.987, 0.1058], ["O", 0.3011, 0.1662, 0.2676], ["O", 0.9911, 0.7006, 0.1559], ["Mg", 0.4457, 0.3469, 0.8525], ["O", 0.3372, 0.3122, 0.4437], ["O", 0.8182, 0.7602, 0.6712], ["O", 0.1189, 0.3584, 0.6682], ["O", 0.2288, 0.4028, 0.2375], ["Mg", 0.1759, 0.6738, 0.4624], ["O", 0.9705, 0.6437, 0.9267], ["O", 0.5081, 0.6909, 0.6694], ["O", 0.0636, 0.0716, 0.9004], ["Al", 0.1319, 0.7804, 0.6703], ["O", 0.1913, 0.7486, 0.0006], ["O", 0.5571, 0.9846, 0.9624], ["Al", 0.3338, 0.4281, 0.542], ["O", 0.1371, 0.9614, 0.2001], ["Mg", 0.984, 0.3378, 0.096], ["O", 0.2759, 0.7554, 0.5976], ["O", 0.2531, 0.1838, 0.8319], ["Mg", 0.6769, 0.6445, 0.3947], ["O", 0.6495, 0.9699, 0.4532], ["Mg", 0.7988, 0.9688, 0.3775], ["Mg", 0.6537, 0.7569, 0.711], ["O", 0.7295, 0.3465, 0.647], ["O", 0.5368, 0.7359, 0.3456], ["O", 0.8156, 0.021, 0.8646], ["O", 0.9549, 0.2402, 0.2349]]}, "structure_after_r2scan": {"lattice_angstrom": [[11.524, 0.167, -0.006], [0.167, 11.409, -0.01], [-0.006, -0.01, 11.412]], "sites_fractional": [["Al", 0.8703, 0.1644, 0.6697], ["Mg", 0.174, 0.0374, 0.7425], ["Mg", 0.6585, 0.1457, 0.4511], ["O", 0.1651, 0.6435, 0.7613], ["O", 0.4717, 0.3791, 0.2422], ["O", 0.456, 0.8789, 0.5288], ["Al", 0.3032, 0.9123, 0.5725], ["O", 0.8517, 0.6945, 0.403], ["O", 0.0807, 0.7979, 0.3576], ["O", 0.0593, 0.836, 0.8065], ["Mg", 0.592, 0.8032, 0.9581], ["Mg", 0.5913, 0.2375, 0.6571], ["O", 0.2041, 0.1639, 0.6006], ["O", 0.3386, 0.9537, 0.7305], ["Al", 0.6355, 0.5333, 0.8826], ["Mg", 0.3391, 0.1392, 0.4671], ["Al", 0.9246, 0.2216, 0.3898], ["O", 0.0423, 0.6983, 0.5735], ["Mg", 0.4257, 0.7063, 0.5068], ["O", 0.3954, 0.626, 0.1291], ["Mg", 0.8492, 0.6331, 0.8085], ["Mg", 0.4103, 0.0585, 0.8695], ["O", 0.6969, 0.3001, 0.1924], ["Al", 0.8998, 0.7536, 0.5417], ["O", 0.8765, 0.4806, 0.1252], ["O", 0.9422, 0.8968, 0.005], ["O", 0.1426, 0.2412, 0.0738], ["O", 0.7751, 0.4661, 0.875], ["Mg", 0.0761, 0.8378, 0.0911], ["O", 0.3566, 0.8388, 0.1778], ["O", 0.0302, 0.0708, 0.3782], ["Al", 0.9792, 0.5754, 0.0664], ["O", 0.9557, 0.0305, 0.7041], ["Mg", 0.0214, 0.0127, 0.5425], ["O", 0.6738, 0.5584, 0.552], ["Mg", 0.8007, 0.9468, 0.6638], ["O", 0.5274, 0.1897, 0.8122], ["O", 0.0909, 0.4676, 0.0494], ["O", 0.1474, 0.9249, 0.6128], ["O", 0.0908, 0.2996, 0.4023], ["O", 0.4394, 0.5306, 0.5314], ["Al", 0.9777, 0.6913, 0.3079], ["Mg", 0.8627, 0.4655, 0.296], ["O", 0.311, 0.7094, 0.367], ["Mg", 0.5209, 0.9068, 0.3584], ["Mg", 0.3868, 0.7782, 0.7591], ["Al", 0.2369, 0.2735, 0.712], ["Al", 0.557, 0.9784, 0.5795], ["O", 0.8583, 0.3636, 0.4312], ["Al", 0.8288, 0.9118, 0.1041], ["Al", 0.2142, 0.3826, 0.0767], ["Mg", 0.361, 0.0297, 0.1649], ["O", 0.6197, 0.3136, 0.4431], ["O", 0.2884, 0.9781, 0.4297], ["Mg", 0.2416, 0.8647, 0.3118], ["Mg", 0.6491, 0.0565, 0.8348], ["O", 0.8506, 0.2518, 0.0376], ["O", 0.3425, 0.3849, 0.9965], ["Al", 0.1376, 0.4403, 0.3612], ["O", 0.2011, 0.5026, 0.4909], ["O", 0.6763, 0.6819, 0.8608], ["Al", 0.4145, 0.7066, 0.2565], ["Al", 0.806, 0.1904, 0.1834], ["O", 0.429, 0.7681, 0.9249], ["O", 0.8917, 0.9017, 0.2465], ["O", 0.7974, 0.136, 0.3482], ["Al", 0.0259, 0.9392, 0.3038], ["Al", 0.1011, 0.7032, 0.8854], ["O", 0.8934, 0.9064, 0.5086], ["Al", 0.9629, 0.9544, 0.8581], ["Al", 0.3388, 0.748, 0.0438], ["O", 0.3536, 0.3609, 0.6856], ["O", 0.5025, 0.122, 0.5494], ["O", 0.8968, 0.2633, 0.7804], ["Mg", 0.9002, 0.1613, 0.9126], ["Mg", 0.1273, 0.1588, 0.2522], ["O", 0.9126, 0.5158, 0.6964], ["Mg", 0.4528, 0.4686, 0.0955], ["O", 0.9587, 0.191, 0.5475], ["Al", 0.6137, 0.3716, 0.2982], ["Al", 0.186, 0.135, 0.9681], ["O", 0.3054, 0.0491, 0.0076], ["Mg", 0.0737, 0.5303, 0.6602], ["Mg", 0.7454, 0.396, 0.0483], ["O", 0.6267, 0.9289, 0.709], ["O", 0.6916, 0.8473, 0.0916], ["Al", 0.727, 0.4123, 0.5014], ["O", 0.0262, 0.5432, 0.3314], ["Al", 0.832, 0.4004, 0.7469], ["Al", 0.5458, 0.5483, 0.6383], ["O", 0.695, 0.4966, 0.3269], ["Al", 0.3489, 0.3099, 0.2922], ["O", 0.7558, 0.0547, 0.1224], ["Al", 0.0908, 0.2634, 0.5505], ["O", 0.5435, 0.4756, 0.7741], ["O", 0.5939, 0.4751, 0.014], ["O", 0.7338, 0.1164, 0.6259], ["O", 0.5228, 0.0087, 0.2198], ["Al", 0.617, 0.9899, 0.1033], ["O", 0.3052, 0.1655, 0.2675], ["O", 0.9913, 0.6993, 0.1569], ["Mg", 0.4427, 0.3503, 0.8472], ["O", 0.3409, 0.312, 0.4447], ["O", 0.8197, 0.7639, 0.6741], ["O", 0.1165, 0.3603, 0.6654], ["O", 0.2311, 0.4025, 0.2372], ["Mg", 0.1795, 0.6751, 0.4637], ["O", 0.9712, 0.6418, 0.9277], ["O", 0.5096, 0.696, 0.6688], ["O", 0.0623, 0.0702, 0.9032], ["Al", 0.1331, 0.7782, 0.6727], ["O", 0.1914, 0.7458, 0.0019], ["O", 0.5565, 0.9873, 0.9607], ["Al", 0.3343, 0.4287, 0.5432], ["O", 0.1347, 0.9612, 0.1991], ["Mg", 0.9844, 0.3348, 0.0937], ["O", 0.2779, 0.7548, 0.6006], ["O", 0.2473, 0.1834, 0.8325], ["Mg", 0.681, 0.646, 0.3974], ["O", 0.6499, 0.9645, 0.4515], ["Mg", 0.7993, 0.9644, 0.378], ["Mg", 0.6553, 0.7585, 0.7077], ["O", 0.7265, 0.3511, 0.6465], ["O", 0.5381, 0.7314, 0.3433], ["O", 0.8138, 0.02, 0.8594], ["O", 0.9524, 0.2396, 0.2343]]}, "run_times": ["r²SCAN and HSE06 on the channel in our DFT code, 2 runs (3 to 12 atoms): 17 to 235 s each on 16 vCPUs (AMD EPYC, Intel Xeon).", "melt, quench and vibrations of the glass with PET-MAD, 6 runs (126 atoms): 1,269 to 2,663 s each on 4 vCPUs (AMD EPYC, Intel Xeon).", "r²SCAN relaxation of the glass in our DFT code, 6 runs (126 atoms): 90 to 244 s each on 16 vCPUs (AMD EPYC, Intel Xeon).", "levels of the glass in our DFT code, once with HSE06 and twice with dielectric-dependent PBE0, 6 runs (126 atoms): 185 to 324 s each on 16 vCPUs (AMD EPYC).", "melt and quench of the film with PET-MAD, 16 runs (183 atoms): 3,259 to 4,164 s each on 4 vCPUs (AMD EPYC).", "relaxation of the sheet on the film with PET-MAD and D3, 16 runs (219 atoms): 639 to 955 s each on 4 vCPUs (AMD EPYC).", "r²SCAN+rVV10 relaxation of the stack in our DFT code, 16 runs (219 atoms): 109 to 239 s each on 16 vCPUs (AMD EPYC, Intel Xeon)."]}